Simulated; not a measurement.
{"material": "amorphous SiO₂/largely crystalline HfO₂ with an oxide layer of 75% Ac and 25% Pb", "family": "dipole layers between amorphous silica and largely crystalline hafnia", "design": {"dopant": "Pb", "codopant": "Ac", "share": 75}, "added_cations_1e14_per_cm2": {"Ac": 5.44, "Pb": 1.81}, "method": "Learned potentials made this structure. NEP89 quenched the two films, and PET-MAD relaxed them, and then, with every mass set to 25 u, melted the middle of the stack at 5000 K, held it at 3200 K for 4.5 ps, cooled it to 1400 K in 9 ps and then to 100 K, and relaxed it. r²SCAN at 500 eV (PAW, Γ point, dipole correction) then relaxed it for up to 12 steps, towards 0.12 eV/Å. Atoms tagged 0 stayed where the potentials put them, and those tagged 2 moved as one body. The undoped stacks' and crystalline oxides' values were calculated beforehand in the DFT code, with the same PAW files. A threshold shift is the vacuum step of a blank, which is the same stack with a layer of HfO₂, less this stack's.", "check_against_measurements": "This method missed its check: for six elements, differences between mean shifts were 0.32 V off, where 0.25 was allowed and predicting no change gives 0.44. That supports a large change's direction, and not its size. The other quantities are unchecked. No measured shift was compared for Ac. No measured shift was compared for Pb.", "limits": "There is no silicon channel, gate metal or fixed charge, and the layer was put at the interface by hand. The potentials have no explicit long-range electrostatics. PET-MAD's energies favour large dipoles more than r²SCAN's do, so it probably exaggerates differences between layers. The slab's free faces can set its gap. The melt's height is fixed by an assumed volume for each oxide, which the added thickness mostly repeats.", "note": "This is one small glass. Its step scatters from glass to glass by 0.6 to 1.2 V, depending on the layer, so only the mean of many is a prediction. A state's shares are as the DFT code divides it among the atoms, and another division would give other shares.", "zero_of_the_shifts": "The blank only adds HfO₂ to HfO₂, which should shift nothing, yet its vacuum step lies 0.26 ± 0.05 V from that of the stack with no layer, for an unknown cause. So the zero of these shifts is unsure by about that much, and those from the blank were mostly more negative than the measured ones.", "threshold_shift_of_all_cells_V": {"mean": -0.815, "standard_error": 0.072, "cells": 127, "mean_from_the_stack_with_no_layer": -0.549}, "r2SCAN": {"vacuum_step_hafnia_less_silica_eV": -1.121, "slab_gap_eV": 3.713, "highest_filled_state_shares": {"Si": 0.02, "O": 0.84, "Hf": 0.02, "Ac": 0.01, "Pb": 0.11}, "lowest_empty_state_shares": {"Si": 0.01, "O": 0.48, "Hf": 0.09, "Ac": 0.09, "Pb": 0.33}, "threshold_shift_V": -0.744, "largest_force_left_eV_per_angstrom": 0.104, "dopants": {"Ac": {"effective_coordination_number": 5.28, "oxygen_bond_angstrom": 2.523, "share_of_its_oxygens_on_Si": 0.67, "share_of_its_oxygens_on_Hf": 0.4}, "Pb": {"effective_coordination_number": 4.96, "oxygen_bond_angstrom": 2.458, "share_of_its_oxygens_on_Si": 0.0, "share_of_its_oxygens_on_Hf": 1.0}}, "Si_O_Si_bridges": 41, "oxygens_on_one_Si": 14, "O_O_bonds": 0}, "structure_from_the_learned_potentials": {"cell_angstrom": [10.5, 10.5, 30.0], "elements": "Si O O O O Si O Si O O O O O O O O Si O O O O Si Si O Si Si Si Si O O O O O O O O O Si O O O Si Si O O O Si O Si Si Si Si O O Si O O O O O O O Si Si O O Si Si O Si O O O O O O O Hf O O O O O O Hf Hf Hf Hf Hf Hf Hf O O Hf Hf Hf Hf Hf Hf Hf Hf Hf Hf O O O O O Hf O O O Hf O O Hf O O O O O O O O O O O O O Hf O O Hf O O O O O Hf O O O O O O O Ac O Ac O Ac O Ac O Pb Pb O Ac O O Ac O O", "tags": "0000011001100101111111111000100010000001101111100111010010010100111111102211121211121211122221211111122122122111212211122212221222112222111221121111111111111111111", "positions_angstrom": [[9.438, 1.567, 7.452], [3.667, 6.087, 7.611], [10.252, 8.343, 5.831], [7.912, 2.169, 7.605], [0.241, 3.894, 8.733], [8.968, 9.619, 14.706], [5.204, 8.208, 11.663], [0.986, 3.529, 7.36], [6.335, 0.138, 7.366], [3.935, 5.978, 11.903], [1.692, 10.246, 9.747], [3.45, 8.221, 9.135], [4.907, 9.695, 5.475], [0.792, 1.85, 11.213], [9.073, 8.654, 8.331], [2.357, 3.794, 11.77], [3.106, 4.829, 12.769], [5.054, 3.022, 12.037], [1.5, 5.992, 10.044], [9.411, 9.108, 13.183], [10.228, 9.718, 15.671], [5.364, 6.608, 11.324], [8.688, 9.379, 11.733], [3.817, 4.326, 14.086], [0.172, 5.221, 9.693], [6.342, 1.71, 7.722], [2.511, 9.424, 8.545], [1.383, 8.343, 6.035], [7.784, 8.631, 15.267], [2.467, 2.821, 7.482], [5.47, 8.047, 7.415], [5.261, 2.635, 6.905], [7.774, 3.302, 14.943], [9.355, 0.16, 6.671], [1.267, 4.969, 6.686], [10.402, 2.577, 6.596], [9.43, 6.233, 9.071], [3.481, 10.419, 5.886], [10.253, 1.352, 8.846], [2.514, 9.243, 13.617], [5.31, 6.502, 9.679], [2.72, 5.62, 6.365], [5.669, 9.59, 12.384], [10.21, 4.363, 11.07], [6.066, 2.006, 9.274], [5.173, 9.47, 13.955], [0.781, 3.35, 11.827], [7.583, 8.795, 6.086], [6.082, 9.27, 6.551], [4.826, 1.707, 12.887], [3.637, 10.11, 14.316], [9.364, 7.763, 9.634], [2.229, 6.995, 5.601], [0.129, 8.178, 10.506], [9.071, 9.065, 6.742], [2.196, 9.582, 5.316], [4.906, 0.404, 11.845], [1.453, 8.596, 7.641], [3.56, 4.339, 5.698], [6.567, 5.84, 12.029], [3.37, 10.364, 7.527], [8.211, 8.134, 10.769], [4.518, 7.212, 8.424], [3.714, 2.834, 6.385], [8.072, 2.307, 12.49], [7.232, 9.907, 12.244], [7.627, 2.004, 13.979], [0.539, 5.001, 14.127], [1.784, 5.774, 13.301], [0.337, 0.688, 10.182], [9.568, 10.484, 10.928], [3.457, 1.497, 5.455], [0.257, 9.873, 22.657], [3.762, 2.1, 22.866], [8.99, 3.484, 21.003], [6.018, 1.61, 14.049], [1.95, 2.385, 17.273], [7.26, 0.627, 24.246], [6.973, 9.236, 18.616], [7.256, 9.873, 22.659], [0.31, 3.57, 19.157], [7.156, 3.814, 18.975], [2.073, 3.506, 20.99], [5.508, 7.034, 24.677], [7.233, 4.909, 20.663], [3.76, 0.626, 24.245], [9.073, 2.192, 19.379], [7.221, 10.063, 20.472], [1.986, 7.427, 19.389], [2.008, 8.464, 23.142], [9.009, 3.218, 23.162], [9.007, 4.592, 24.631], [2.01, 1.777, 24.681], [10.42, 4.488, 17.306], [5.509, 8.464, 23.142], [0.24, 10.073, 20.544], [2.106, 2.235, 19.358], [5.504, 2.241, 19.361], [7.304, 3.782, 16.879], [3.741, 4.918, 20.523], [3.833, 10.04, 20.514], [7.258, 5.884, 24.256], [3.758, 5.884, 24.256], [5.502, 8.769, 20.952], [9.008, 7.033, 24.677], [5.507, 9.838, 24.609], [8.918, 5.968, 20.361], [2.006, 4.592, 24.63], [5.51, 3.216, 23.162], [3.824, 3.532, 19.028], [2.046, 0.687, 20.694], [5.504, 3.504, 21.018], [0.258, 5.883, 24.255], [9.164, 2.848, 17.358], [3.756, 4.624, 22.677], [0.259, 0.627, 24.245], [9.014, 0.723, 20.771], [5.537, 0.776, 20.757], [8.254, 0.65, 14.737], [0.257, 4.625, 22.675], [5.508, 4.592, 24.63], [7.259, 4.626, 22.676], [3.842, 1.005, 18.922], [0.259, 2.102, 22.866], [9.011, 9.836, 24.61], [2.007, 7.033, 24.675], [0.498, 6.043, 18.622], [3.759, 7.348, 22.86], [0.258, 7.347, 22.858], [9.009, 8.463, 23.142], [1.936, 6.036, 20.881], [3.394, 6.084, 18.791], [2.01, 3.216, 23.162], [9.01, 1.776, 24.684], [7.258, 7.347, 22.859], [7.26, 2.102, 22.867], [5.737, 2.379, 17.108], [7.3, 1.219, 18.946], [0.204, 4.965, 20.612], [5.511, 1.776, 24.684], [2.01, 9.839, 24.61], [0.57, 8.872, 18.813], [9.009, 8.742, 20.837], [3.754, 9.872, 22.657], [1.981, 8.683, 21.024], [9.719, 5.878, 14.034], [2.006, 7.797, 11.635], [3.564, 1.227, 13.844], [7.004, 3.434, 10.781], [3.737, 10.16, 15.944], [6.246, 10.431, 16.587], [1.057, 4.739, 15.669], [1.468, 10.459, 16.97], [0.265, 1.024, 18.963], [9.012, 7.645, 18.668], [5.321, 7.361, 18.57], [0.396, 3.52, 13.412], [7.5, 6.201, 14.494], [5.576, 5.989, 20.378], [3.476, 8.792, 18.878], [3.749, 3.77, 16.331], [6.006, 5.141, 16.213], [8.729, 5.374, 16.794]]}, "structure_after_r2SCAN": {"cell_angstrom": [10.5, 10.5, 30.0], "elements": "Si O O O O Si O Si O O O O O O O O Si O O O O Si Si O Si Si Si Si O O O O O O O O O Si O O O Si Si O O O Si O Si Si Si Si O O Si O O O O O O O Si Si O O Si Si O Si O O O O O O O Hf O O O O O O Hf Hf Hf Hf Hf Hf Hf O O Hf Hf Hf Hf Hf Hf Hf Hf Hf Hf O O O O O Hf O O O Hf O O Hf O O O O O O O O O O O O O Hf O O Hf O O O O O Hf O O O O O O O Ac O Ac O Ac O Ac O Pb Pb O Ac O O Ac O O", "tags": "0000011001100101111111111000100010000001101111100111010010010100111111102211121211121211122221211111122122122111212211122212221222112222111221121111111111111111111", "positions_angstrom": [[9.438, 1.567, 7.452], [3.667, 6.087, 7.611], [10.252, 8.343, 5.831], [7.912, 2.169, 7.605], [0.241, 3.894, 8.733], [8.874, 9.515, 14.558], [5.146, 8.148, 11.538], [0.986, 3.529, 7.36], [6.335, 0.138, 7.366], [3.935, 5.908, 11.747], [1.677, 10.232, 9.734], [3.45, 8.221, 9.135], [4.907, 9.695, 5.475], [0.738, 1.769, 11.233], [9.073, 8.654, 8.331], [2.341, 3.713, 11.636], [3.139, 4.741, 12.608], [5.07, 3.015, 11.861], [1.49, 5.989, 10.022], [9.39, 9.035, 13.066], [10.062, 9.496, 15.604], [5.362, 6.554, 11.233], [8.641, 9.33, 11.645], [3.844, 4.273, 13.937], [0.164, 5.217, 9.693], [6.342, 1.71, 7.722], [2.511, 9.424, 8.545], [1.383, 8.343, 6.035], [7.634, 8.568, 15.054], [2.467, 2.821, 7.482], [5.47, 8.047, 7.415], [5.261, 2.635, 6.905], [7.648, 3.214, 14.686], [9.355, 0.16, 6.671], [1.267, 4.969, 6.686], [10.402, 2.577, 6.596], [9.43, 6.233, 9.071], [3.481, 10.419, 5.886], [10.253, 1.352, 8.846], [2.316, 9.299, 13.665], [5.365, 6.454, 9.592], [2.72, 5.62, 6.365], [5.606, 9.55, 12.218], [10.19, 4.322, 11.041], [6.042, 1.987, 9.257], [5.02, 9.431, 13.754], [0.766, 3.29, 11.778], [7.583, 8.795, 6.086], [6.082, 9.27, 6.551], [4.817, 1.659, 12.625], [3.549, 10.167, 14.14], [9.369, 7.752, 9.619], [2.229, 6.995, 5.601], [0.109, 8.195, 10.498], [9.071, 9.065, 6.742], [2.196, 9.582, 5.316], [4.887, 0.344, 11.589], [1.453, 8.596, 7.641], [3.56, 4.339, 5.698], [6.579, 5.811, 11.932], [3.37, 10.364, 7.527], [8.171, 8.077, 10.698], [4.518, 7.212, 8.424], [3.714, 2.834, 6.385], [8.12, 2.199, 12.285], [7.179, 9.821, 12.169], [7.598, 1.891, 13.743], [0.586, 5.012, 13.998], [1.841, 5.718, 13.155], [0.298, 0.636, 10.17], [9.477, 10.459, 10.835], [3.457, 1.497, 5.455], [0.091, 9.676, 22.337], [3.595, 1.902, 22.545], [8.794, 3.287, 20.734], [6.008, 1.444, 13.778], [1.609, 2.506, 17.06], [7.094, 0.43, 23.926], [6.912, 8.921, 18.326], [7.09, 9.675, 22.338], [0.078, 3.322, 18.983], [7.093, 3.516, 18.733], [1.917, 3.329, 20.702], [5.342, 6.836, 24.356], [7.093, 4.705, 20.351], [3.593, 0.428, 23.924], [8.87, 1.975, 19.095], [7.065, 9.814, 20.14], [1.841, 7.207, 19.057], [1.842, 8.267, 22.821], [8.843, 3.02, 22.841], [8.841, 4.394, 24.31], [1.844, 1.58, 24.361], [10.442, 4.097, 17.053], [5.343, 8.266, 22.821], [0.068, 9.843, 20.214], [1.909, 2.053, 19.12], [5.334, 2.035, 19.05], [7.231, 3.623, 16.63], [3.608, 4.741, 20.207], [3.64, 9.845, 20.186], [7.092, 5.686, 23.936], [3.592, 5.687, 23.935], [5.317, 8.558, 20.638], [8.842, 6.835, 24.356], [5.341, 9.641, 24.288], [8.757, 5.78, 20.043], [1.84, 4.394, 24.31], [5.344, 3.018, 22.842], [3.662, 3.319, 18.782], [1.864, 0.49, 20.446], [5.358, 3.306, 20.713], [0.092, 5.686, 23.934], [9.032, 2.562, 17.082], [3.59, 4.426, 22.356], [0.093, 0.43, 23.924], [8.838, 0.507, 20.463], [5.359, 0.553, 20.416], [8.251, 0.577, 14.55], [0.091, 4.428, 22.354], [5.342, 4.394, 24.31], [7.093, 4.428, 22.355], [3.608, 0.825, 18.624], [0.093, 1.904, 22.546], [8.845, 9.639, 24.289], [1.841, 6.836, 24.354], [0.397, 5.756, 18.356], [3.593, 7.15, 22.539], [0.091, 7.149, 22.538], [8.843, 8.265, 22.821], [1.819, 5.852, 20.58], [3.233, 5.841, 18.401], [1.844, 3.018, 22.841], [8.843, 1.578, 24.363], [7.092, 7.149, 22.538], [7.094, 1.904, 22.547], [5.59, 2.303, 16.877], [7.111, 0.934, 18.625], [0.041, 4.803, 20.308], [5.345, 1.579, 24.363], [1.844, 9.641, 24.289], [0.417, 8.632, 18.498], [8.859, 8.53, 20.545], [3.588, 9.675, 22.336], [1.823, 8.472, 20.702], [9.791, 5.909, 13.849], [2.001, 7.786, 11.66], [3.515, 1.216, 13.533], [7.082, 3.482, 10.639], [3.717, 10.285, 15.754], [6.162, 10.361, 16.286], [1.107, 4.791, 15.53], [1.401, 10.313, 16.689], [0.12, 0.804, 18.679], [8.899, 7.388, 18.217], [5.187, 7.193, 18.177], [0.427, 3.492, 13.364], [7.544, 6.091, 14.353], [5.436, 5.776, 19.984], [3.29, 8.6, 18.545], [3.628, 3.951, 16.252], [5.991, 5.113, 16.168], [8.756, 5.089, 16.538]]}, "run_times": ["melt and quench of 2 cells with the learned potential PET-MAD, 64 runs (163 atoms): 2,033 to 6,212 s each on 4 vCPUs (AMD EPYC, Intel Xeon).", "r²SCAN relaxation, 128 runs (163 atoms): 341 to 1,994 s each on 16 vCPUs (AMD EPYC, Intel Xeon).", "HSE06 single point, 4 runs (163 atoms): 802 to 1,280 s each on 16 vCPUs (AMD EPYC, Intel Xeon)."]}